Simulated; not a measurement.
{"formula": "GdB6", "space_group": "Pm-3m", "property": "relaxed structure and ground state", "method": {"name": "r²SCAN", "program": "VASP 6.6.1", "in_general": "The crystal is relaxed with density functional theory in VASP, a plane-wave PAW code, using r²SCAN, a meta-GGA functional, with spin. DFT starts from a learned potential's guess (PET-MAD or PET-OMat) where that lies near the starting structure, and from the starting structure too where the guess goes far. A few collinear magnetic orders are tried wherever a moment survives, and the relaxation keeps the starting symmetry unless such an order lowers it. All this is at 0 K, for perfectly ordered crystals, without zero-point energy, spin–orbit coupling, a Hubbard U or long-range dispersion forces. VASP gives the energies, forces and stresses, and our own optimiser moves the atoms and the cell, with the stress corrected for the finite cutoff."}, "structure": {"cell": {"a": 4.101}, "sites": [["Gd", "1a", 0, 0, 0], ["B", "6f", 0.1989, 0.5, 0.5]], "relaxed_in": "r²SCAN", "starting_structure": "a measured one from the Crystallography Open Database", "before_relaxation": {"space_group": "Pm-3m", "cell": {"a": 4.112}, "sites": [["Gd", "1a", 0, 0, 0], ["B", "6f", 0.207, 0.5, 0.5]]}}, "values": {"volume_Å3_per_atom": 9.85, "density_g_per_cm3": 5.35, "formation_energy_eV_per_atom": -0.5, "cohesive_energy_eV_per_atom": 6.36, "band_gap_eV": 0.0, "magnetic_order": "antiferromagnetic", "net_spin_moment_μB_per_formula_unit": 0.0, "largest_atomic_spin_moment_μB": 6.95}, "measured": ["Measured at an unlisted temperature: a = 4.112 Å (Comptes Rendus Hebdomadaires des Seances de l'Academie des Sciences 234, 2621, 1952; COD 1009053). The relaxed volume is 0.8% smaller. In the measured cell, the relaxed fractional coordinates put every atom within 0.04 Å of its measured place."], "notes_on_the_results": {"notes": ["Relaxed GdB₆: space group Pm-3m, 7 atoms in the primitive cell, 9.85 Å³ per atom, 5.35 g/cm³", "Neighbours: Gd has 24 B at 3.01 Å. B has 5 B (1 at 1.63 and 4 at 1.75 Å) and 4 Gd at 3.01 Å.", "Formation energy: −0.500 eV per atom, from ferromagnetic hcp Gd (space group P6_3/mmc) and α-rhombohedral B (space group R-3m).", "Magnetism: antiferromagnetic, with no net moment. Spins are opposed in 2/3 of the Gd–Gd pairs at 4.10 Å and in 2/3 at 5.80 Å. The spins form alternating (110) layers, 2.9 Å apart. The moments within atomic spheres, whose radii are about 0.4 of each atom's shortest bond and so grow with it, are Gd ±6.95 μB.", "This is the lowest state found from four collinear starts. On the structure relaxed from parallel spins, rougher runs with fewer k-points give the states these energies in meV per Gd, by the share of Gd–Gd pairs that are opposed: this order (2/3 at 4.10 Å), −12.3; parallel, 0; all at 4.10 Å, +1.6; 1/3 at 4.10 Å, +4.7. With the full k-points, and relaxed only where that promised a gain, this state lies 12.9 meV per Gd below parallel spins. This order promised next to none, so its structure is the one to which the parallel start relaxed.", "Band gap (r²SCAN): none, so it is a metal. The density of states at the Fermi level, averaged over about 0.1 eV, is 0.16 per eV per atom."]}, "run_times": {"this_calculation": ["VASP, r²SCAN single point, 8 runs (spin-polarised): from 44 s (7 atoms, 5×5×5 k-mesh, light settings) to 4.4 min (14 atoms, 250 k-points, light settings) on 4 vCPUs, summing to 19 min.", "VASP, r²SCAN single point (14 atoms, 432 k-points, spin-polarised): 3.9 min on 16 vCPUs (AMD EPYC).", "The learned potential PET-OMat, finite-difference Hessian to precondition DFT's relaxation (7 atoms): 12 s on 4 vCPUs (AMD EPYC).", "VASP, r²SCAN relaxation (7 atoms, 250 k-points, spin-polarised, 3 steps): 4.2 min on 4 vCPUs (AMD EPYC).", "VASP, r²SCAN single point with band energies (14 atoms, 432 k-points, bands at 108 k-points, spin-polarised): 6.5 min on 16 vCPUs (AMD EPYC).", "Together these used 4.3 vCPU-hours."]}}